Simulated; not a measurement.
{"fragment": "cyclo[C(CH2CH3)CH2CH2CH2CH]", "formula": "C7H12", "face": "CoAl(110)", "about": "Part of a network of reactions for the thermal atomic layer deposition of CoAl on itself. The slab was cut from the crystal at rev-vdW-DF2's lattice (a = 2.839 Å), and is 6.2 Å thick, with its lowest 50% of atoms held and Al and Co outermost. It's the face that NiAl and RhAl have lowest in rev-vdW-DF2, and its surface energy is 5% above that of CoAl's own lowest, (210), at the middle of the film's range of chemical potentials. In rev-vdW-DF2's tests of this slab with Cl, CO and an adatom, a finer k-mesh than the energies' moved an energy of adsorption by up to 0.02 eV (0.8%), a wider cell (where the site was the same) by 0.006 eV (0.3%), and more held layers by 0.04 eV (1.9%), where the percentages are of those energies' mean size. The clean slab has no moment in rev-vdW-DF2, but r²SCAN+rVV10 has a magnetic state that is 41 meV an atom lower, which isn't used.", "method": "Plane-wave PAW DFT. rev-vdW-DF2 made the structures and vibrations, from starts that learned potentials proposed, and r²SCAN+rVV10, optB88-vdW and RPBE are single points on those structures. optB88-vdW is close kin to rev-vdW-DF2, so their agreement shows little, and RPBE has no dispersion, so it binds large fragments too weakly. A star marks what is adsorbed. Each fragment is alone in its cell on a clean face, where a film that grows is crowded and rough. Energies are electronic, with no zero-point energy unless they say so. The slab is Al32Co32, with its lowest 32 atoms held, in a cell of 0.91 nm² by 25 Å, with a dipole correction. Its k-mesh is 2×2 shifted for structures and 3×3 shifted for energies, which are extrapolated from a Gaussian smearing of 0.2 eV. Each energy had a search for lower electronic states. rev-vdW-DF2's also tested for a magnet, and the other methods have spin only where it found one. Free molecules and solids were relaxed in rev-vdW-DF2 too, in cells and meshes of their own, and each method has one cutoff for them and the slab. Atoms count as bonded within 1.22 times the sum of their covalent radii plus 0.1 Å, and hollows of different stacking aren't told apart. Wavenumbers are with the slab held still, so by the reduced mass the stretch of a bond to one of its atoms is too low, by up to about half where that atom is much the lighter.", "search": "The learned potential PET-MAD relaxed 112 starts, which were made by docking it at random sites. It then tried 96 changes to the lowest. Another learned potential relaxed 144 more starts. DFT relaxed 5 of the proposed structures.", "known_errors": ["Against 9 binding energies of H, O and small molecules on Ru, Rh and Ir, derived from measurements, the mean absolute error was 0.33 eV (29% of the mean size) in rev-vdW-DF2, 0.49 (43%) in r²SCAN+rVV10, 0.33 (29%) in optB88-vdW and 0.29 (25%) in RPBE. In rev-vdW-DF2, all of them were too strong. RPBE's error is mostly that of NH₃ and two alkanes, which it binds too weakly or not at all. In rev-vdW-DF2, 7 differences between them of over 0.2 eV (0.61 on average) were 25% off, and 100% had the right sign. So rev-vdW-DF2 missed our pass mark (0.2 eV and 25%, with differences under 50% off and 85% right in sign). Trends between faces are barely tested. No measured case had a halogen, a precursor or a large ligand, or was on Mo or a compound.", "A random 75 early fragments were searched again, about three times as hard and from another seed. In rev-vdW-DF2 that found a state over 0.1 eV lower (3% of a mean formation energy) in 6 of them, by at most 0.8 eV. The larger ones among them had had about 50 to 65 starts on PET-MAD, where later ones have 112."], "first_starts_that_became_something_else_on_PET-MAD": {"cyclo[C(CH2CH3)CCH2CH2CH2]* + H*": 2}, "adsorption_energy_eV": {"reaction": "cyclo[C(CH2CH3)CH2CH2CH2CH](g) → cyclo[C(CH2CH3)CH2CH2CH2CH]*", "rev-vdW-DF2": -1.12, "r²SCAN+rVV10": -1.33, "optB88-vdW": -1.02, "RPBE": 0.4, "range": "1.73 eV, 179% of their mean size (0.31 eV without RPBE)", "signs": "differ, but only by RPBE's"}, "formation_energy_eV": {"reaction": "7 CH4(g) → cyclo[C(CH2CH3)CH2CH2CH2CH]* + 8 H2(g)", "rev-vdW-DF2": 4.76, "r²SCAN+rVV10": 5.32, "optB88-vdW": 4.86, "RPBE": 7.2, "range": "2.44 eV, 44% of their mean size (0.56 eV without RPBE)", "signs": "agree"}, "desorption": {"about": "Whole, by detailed balance with an ideal gas, assuming that every collision sticks with no barrier, on 15 sites a nm². It may react sooner. The adsorbate's atoms vibrate harmonically on a rigid slab, with imaginary modes and those under 50 cm⁻¹ raised to that, which understates the entropy of what is loosely bound.", "°C": [200, 300, 400], "rev-vdW-DF2_zero_point_change_on_adsorbing_eV": -0.04, "free_energy_of_adsorption_at_10_Pa_eV": {"rev-vdW-DF2": [0.24, 0.53, 0.81], "r²SCAN+rVV10": [0.02, 0.31, 0.59], "optB88-vdW": [0.34, 0.63, 0.91]}, "log10_rate_constant_per_s": {"rev-vdW-DF2": [6.5, 8.5, 9.9], "r²SCAN+rVV10": [4.2, 6.6, 8.3], "optB88-vdW": [7.5, 9.4, 10.6], "range": [3.3, 2.8, 2.3]}, "unbound_at_this_structure_or_too_weakly_bound_for_a_rate_in": ["RPBE"]}, "in_rev-vdW-DF2": {"bonded": "C to 1 Co; C to 1 Al and 2 Co; H to 1 Co", "bonds_to_the_slab_Å": {"C8–Co(s)": [2.07], "C9–Co(s)": [2.1, 2.2], "C9–Al(s)": [2.38], "H10–Co(s)": [1.75]}, "own_bonds_Å": {"C1–C5": 1.53, "C5–C8": 1.53, "C8–C9": 1.47, "C9–H10": 1.17, "C9–C11": 1.56, "C11–C14": 1.53, "C8–C17": 1.54, "C14–C17": 1.54}, "bader_charge_e": -0.6, "bader_charges_e": {"C1": 0.02, "C5": 0.04, "C8": -0.13, "C9": -0.43, "C11": -0.0, "C14": 0.03, "C17": 0.03}, "work_function_eV": {"clean": 5.0, "with_it": 4.0}, "d_band_centre_of_the_bonded_atoms_when_clean_eV": -0.72, "largest_move_of_a_slab_atom_Å": 0.28, "wavenumbers_cm-1": "61 69 80 106 150 186 194 218 235 296 354 408 545 591 604 736 772 799 840 861 910 917 973 992 1015 1018 1041 1108 1123 1161 1182 1195 1256 1263 1289 1290 1302 1331 1355 1404 1422 1430 1439 1447 1449 2202 2801 2861 2888 2920 2926 2929 2938 2957 2987 3001 3010", "poses_and_their_eV_above_it_on_the_structures_mesh": [["C to 1 Co; C to 1 Al and 2 Co; H to 1 Co", 0.0], ["C to 1 Co; C to 1 Al and 1 Co; H to 1 Co", 0.04], ["C to 1 Co (×2)", 0.04]], "structure_Å": "C1 0.00 0.00 3.92; H2 -0.73 0.72 4.33; H3 0.25 -0.72 4.72; H4 0.91 0.56 3.67; C5 -0.58 -0.69 2.67; H6 -0.85 0.13 1.97; H7 -1.55 -1.16 2.90; C8 0.36 -1.73 2.08; C9 1.71 -1.35 1.63; H10 1.86 -0.19 1.66; C11 2.71 -2.05 2.60; H12 3.71 -2.27 2.19; H13 2.87 -1.34 3.43; C14 1.98 -3.31 3.06; H15 2.30 -3.62 4.07; H16 2.23 -4.15 2.39; C17 0.48 -2.96 3.00; H18 0.11 -2.70 4.00; H19 -0.14 -3.81 2.65; Co(s) 0.57 -2.16 0.06; Al(s) 3.04 -2.30 -0.09; Co(s) 2.09 0.01 -0.07"}, "run_times": ["a search for a fragment's poses with the learned potential PET-MAD (83 atoms): 561 s on 16 vCPUs (AMD EPYC).", "relaxations with a learned potential, and not DFT (83 atoms): 19 s on one shared H100.", "rev-vdW-DF2 relaxation of a slab, 6 runs (64 to 83 atoms): 17 to 322 s each on 16 vCPUs (AMD EPYC, Intel Xeon).", "rev-vdW-DF2 single point on a slab, with a search for lower electronic states, 3 runs (64 to 83 atoms): 11 to 1,280 s each on 16 vCPUs (AMD EPYC, Intel Xeon).", "r²SCAN+rVV10 single point on a slab, with a search for lower electronic states, 2 runs (64 to 83 atoms): 66 to 90 s each on 16 vCPUs (AMD EPYC).", "optB88-vdW single point on a slab, with a search for lower electronic states, 2 runs (64 to 83 atoms): 23 to 105 s each on 16 vCPUs (AMD EPYC, Intel Xeon).", "RPBE single point on a slab, with a search for lower electronic states, 2 runs (64 to 83 atoms): 18 to 27 s each on 16 vCPUs (AMD EPYC).", "rev-vdW-DF2 force constants of an adsorbate by finite differences in the DFT code, 4 runs (83 atoms): 458 to 1,041 s each on 16 vCPUs (Intel Xeon)."]}